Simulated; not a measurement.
{"step": "cyclo[CH(O)CHCH2CH2CHCH]* → cyclo[CH(O)CHCHCH2CHCH]* + H*", "face": "Rh(100)", "about": "Part of a network of reactions for the thermal atomic layer deposition of Rh on itself. The slab was cut from the crystal at rev-vdW-DF2's lattice (a = 3.811 Å), and is 7.6 Å thick, with its lowest 60% of atoms held. In rev-vdW-DF2 its surface energy is 14% above that of the lowest face that was tried, (111). In rev-vdW-DF2's tests of this slab with Cl, CO and an adatom, a finer k-mesh than the energies' moved an energy of adsorption by up to 0.01 eV (0.6%), a wider cell (where the site was the same) by 0.007 eV (0.4%), and more held layers by 0.02 eV (1.1%), where the percentages are of those energies' mean size.", "method": "Plane-wave PAW DFT in our DFT code. rev-vdW-DF2 made the structures and vibrations, from starts that learned potentials proposed, and r²SCAN+rVV10, optB88-vdW and RPBE are single points on those structures. optB88-vdW is close kin to rev-vdW-DF2, so their agreement shows little, and RPBE has no dispersion, so it binds large fragments too weakly. A star marks what is adsorbed. Each fragment is alone in its cell on a clean face, where a film that grows is crowded and rough. Energies are electronic, with no zero-point energy unless they say so. The slab is Rh80, with its lowest 48 atoms held, in a cell of 1.16 nm² by 25 Å, with a dipole correction. Its k-mesh is 2×2 shifted for structures and 3×3 for energies, which are extrapolated from a Gaussian smearing of 0.2 eV. Each energy had a search for lower electronic states. rev-vdW-DF2's also tested for a magnet, and the other methods have spin only where it found one. Wavenumbers are with the slab held still, so by the reduced mass the stretch of a bond to one of its atoms is too low, by up to about half where that atom is much the lighter. Reactants and products are each at their lowest found, and apart, from runs that aren't among those timed here. Atoms count as bonded within 1.22 times the sum of their covalent radii plus 0.1 Å, and hollows of different stacking aren't told apart.", "search": "The learned potential PET-MAD began 18 scans and 40 guesses with the bonds half made, and refined the lowest, which it also tried at 24 other places. Another learned potential climbed from 32 copies of the lowest tops. DFT tried 1 of the lowest paths, and a lower one may exist. Moves between sites and conformers are taken to be faster than the step. One calculator jumped between all these structures, which is the likely cause of any warning on its trajectory's energy.", "known_errors": ["Against 15 barriers of small molecules on Ru, Rh, Ir and NiAl, derived from measurements (three are those of functionals that match molecular beams, one of them RPBE), the mean absolute error was 0.41 eV (46% of the mean size) in rev-vdW-DF2, 0.50 (55%) in r²SCAN+rVV10, 0.35 (39%) in optB88-vdW and 0.16 (18%) in RPBE. On average rev-vdW-DF2 put the 7 from the gas 0.56 eV (77%) too low, the 5 splittings on the surface 0.29 eV (31%) too low and the 3 recombinations 0.28 eV (22%) too high. In rev-vdW-DF2, 29 differences between them of over 0.2 eV (0.87 on average) were 58% off, and 86% had the right sign. So rev-vdW-DF2 missed our pass mark (0.2 eV and 25%, with differences under 50% off and 85% right in sign). RPBE met it. Trends between faces are barely tested. No measured case had a halogen, a precursor or a large ligand, or was on Mo or a silicide.", "A random 162 steps were searched again on PET-MAD alone, about three times as hard and from another seed. In rev-vdW-DF2 its top was over 0.1 eV lower (about 14% of a typical barrier) in 24, and that much higher in 11. Only 10 of the lower ones were converged saddles that lead to the products, and those were at most 0.5 eV lower.", "As a test of the program alone, VASP made r²SCAN+rVV10 single points on the same structures for 1099 steps of smaller fragments without spin. Its barriers differed from our DFT code's by a mean 0.004 eV (0.6% of their mean size), and by at most 0.03."], "outcome": "The top is a saddle that was converged on DFT's forces, with a negative curvature along its mode. DFT relaxations from its two sides gave the structures before and after it. Those could stop at 0.05 eV/Å, so either may be a shelf and no true minimum.", "top_above_the_reactants_eV": {"rev-vdW-DF2": 0.2, "r²SCAN+rVV10": 0.18, "optB88-vdW": 0.24, "RPBE": 0.25, "range": "0.07 eV, 32% of their mean size (0.06 eV without RPBE)"}, "reaction_energy_eV": {"rev-vdW-DF2": -0.5, "r²SCAN+rVV10": -0.6, "optB88-vdW": -0.45, "RPBE": -0.37, "range": "0.23 eV, 48% of their mean size (0.15 eV without RPBE)", "signs": "agree"}, "rates": {"about": "By transition-state theory, at kT/h over the highest in free energy of the top and the two sides, with no tunnelling, diffusion or count of equivalent paths. Where two fragments meet, a constant is per site, and is to be multiplied by both coverages. The adsorbate's atoms vibrate harmonically on a rigid slab, with imaginary modes and those under 50 cm⁻¹ raised to that, which understates the entropy of what is loosely bound.", "°C": [200, 300, 400], "forward": {"rev-vdW-DF2_zero_point_change_to_the_top_eV": -0.06, "rev-vdW-DF2_prefactor_over_the_top_at_300_°C_per_s": "2.5e+12", "log10_rate_constant_per_s": {"rev-vdW-DF2": [10.9, 11.2, 11.4], "r²SCAN+rVV10": [11.2, 11.4, 11.6], "optB88-vdW": [10.5, 10.9, 11.1], "RPBE": [10.3, 10.7, 11.0], "range": [0.9, 0.7, 0.6], "range_without_RPBE": [0.7, 0.5, 0.5]}}, "backward": {"rev-vdW-DF2_zero_point_change_to_the_top_eV": 0.07, "rev-vdW-DF2_prefactor_over_the_top_at_300_°C_per_s": "3.2e+12", "log10_rate_constant_per_s": {"rev-vdW-DF2": [4.3, 5.8, 6.7], "r²SCAN+rVV10": [3.5, 5.1, 6.2], "optB88-vdW": [4.5, 5.9, 6.9], "RPBE": [5.2, 6.5, 7.3], "range": [1.7, 1.4, 1.1], "range_without_RPBE": [1.0, 0.8, 0.7]}}}, "in_rev-vdW-DF2": {"apart": {"cyclo[CH(O)CHCH2CH2CHCH]*": "O to 2 Rh; C to 1 Rh (×3)", "H*": "H to 2 Rh", "cyclo[CH(O)CHCHCH2CHCH]*": "O to 2 Rh; C to 1 Rh (×4)"}, "along_the_path": {"before": {"eV_against_the_top_on_the_structures_mesh": -0.19, "parting_C11–H12_Å": 1.1, "bonded": "O to 2 Rh; C to 1 Rh (×3)"}, "top": {"eV_against_the_top_on_the_structures_mesh": 0.0, "parting_C11–H12_Å": 1.19, "bonded": "O to 2 Rh; C to 1 Rh (×3)"}, "after": {"eV_against_the_top_on_the_structures_mesh": -0.7, "parting_C11–H12_Å": 3.18, "bonded": "O to 2 Rh; C to 1 Rh (×4); H to 2 Rh"}}, "at_the_top": {"bonds_to_the_slab_Å": {"O1–Rh(s)": [2.08, 2.1], "C4–Rh(s)": [2.16], "C6–Rh(s)": [2.19], "C14–Rh(s)": [2.1]}, "own_bonds_Å": {"O1–C2": 1.44, "C2–C4": 1.51, "C4–C6": 1.42, "C6–C8": 1.51, "C8–C11": 1.52, "C11–H12": 1.19, "C2–C14": 1.52, "C11–C14": 1.5}, "bader_charge_e": -0.52, "bader_charges_e": {"O1": -0.92, "C2": 0.48, "C4": -0.11, "C6": -0.08, "C8": 0.05, "C11": -0.02, "C14": -0.1}, "work_function_eV": {"clean": 5.37, "with_it": 4.44}, "d_band_centre_of_the_bonded_atoms_when_clean_eV": -1.69, "largest_move_of_a_slab_atom_Å": 0.21, "wavenumbers_cm-1": "88i 97 131 181 212 317 345 402 434 445 475 515 620 657 772 793 828 866 895 909 932 956 984 1054 1075 1085 1124 1177 1221 1227 1267 1283 1299 1323 1338 1405 1424 1959 2805 2875 2953 2959 2990 3008 3030", "structure_Å": "O1 0.00 0.00 1.62; C2 0.05 -1.20 2.41; H3 0.02 -0.86 3.47; C4 1.36 -1.90 2.16; H5 2.25 -1.29 2.34; C6 1.45 -3.31 2.32; H7 2.43 -3.74 2.52; C8 0.29 -4.05 2.95; H9 0.36 -5.13 2.76; H10 0.38 -3.91 4.04; C11 -1.08 -3.53 2.52; H12 -1.38 -4.19 1.58; H13 -1.88 -3.82 3.20; C14 -1.15 -2.08 2.14; H15 -2.08 -1.58 2.44; Rh(s) -1.39 0.01 0.06; Rh(s) 1.41 0.00 0.06; Rh(s) 1.42 -2.78 0.19; Rh(s) -1.36 -2.67 0.13"}}, "run_times": ["a search for a fragment's poses with the learned potential PET-MAD (95 atoms): 792 s on 16 vCPUs (AMD EPYC).", "a search for a step's saddles with the learned potential PET-MAD (95 atoms): 997 s on 16 vCPUs (Intel Xeon).", "rev-vdW-DF2 search for a saddle and its ends in our DFT code, with the learned potential PET-MAD choosing the steps (95 atoms): 2,131 s on 16 vCPUs (Intel Xeon).", "rev-vdW-DF2 relaxation of a slab in our DFT code (80 atoms): 67 s on 16 vCPUs (Intel Xeon).", "rev-vdW-DF2 single point on a slab in our DFT code, with a search for lower electronic states, 3 runs (80 to 95 atoms): 36 to 515 s each on 16 vCPUs (AMD EPYC, Intel Xeon).", "r²SCAN+rVV10 single point on a slab in our DFT code, with a search for lower electronic states, 2 runs (80 to 95 atoms): 157 to 292 s each on 16 vCPUs (AMD EPYC).", "optB88-vdW single point on a slab in our DFT code, with a search for lower electronic states, 2 runs (80 to 95 atoms): 129 to 187 s each on 16 vCPUs (Intel Xeon).", "RPBE single point on a slab in our DFT code, with a search for lower electronic states, 2 runs (80 to 95 atoms): 79 to 153 s each on 16 vCPUs (Intel Xeon).", "searches for saddles and their ends with a learned potential, and not DFT (95 atoms): 29 s on one shared H100.", "rev-vdW-DF2 force constants of an adsorbate by finite differences in our DFT code, 3 runs (95 atoms): 863 to 2,093 s each on 16 vCPUs (AMD EPYC, Intel Xeon)."]}